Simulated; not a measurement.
{"formula": "ZrV2F8", "space_group": "C2/m", "property": "effective masses", "method": {"name": "r²SCAN+U without spin–orbit coupling or phonons, as the bare bands' conductivity masses, averaged over each edge's carriers at 300 K", "program": "The DFT code and BoltzTraP2 26.3.1"}, "notes": ["A carrier's mass is the harmonic mean over directions.", "The distance to the next band is the least at one k-point, among the states within 0.1 eV of the edge.", "The moments are held in their order, which a real crystal may have lost at 300 K. Another order, even of nearly the same energy, can halve or double a heavy mass.", "Values are capped at 50 mₑ. A heavier mass is only rough, and the interpolation's noise can make it far too light.", "These masses can depend strongly on the U, and with the same U two codes differed by a quarter in one of our tests. Real carriers in such a crystal may hop as small polarons, which are left out.", "Coordinates of k are in the reciprocal axes of the conventional cell.", "The remaining notes are on the crystal's structure and ground state.", "In our tests on five chlorides and bromides, the gap in r²SCAN with a U was up to 1.5 eV too narrow. We have tested no fluoride, whose gap may be several eV too narrow.", "r²SCAN+U can choose the wrong magnetic order, or give one to a crystal that really has none."], "caution": "Some of these results are doubtful; see the notes after them.", "structure": {"cell": {"a": 9.598, "b": 7.115, "c": 4.283, "beta": 93.9}, "sites": [["Zr", "2a", 0, 0, 0], ["V", "4i", 0.3824, 0, 0.737], ["F", "4i", 0.1679, 0, 0.7445], ["F", "4i", 0.4003, 0, 0.2404], ["F", "8j", 0.099, 0.2093, 0.2457]], "relaxed_in": "r²SCAN+U (U = 1 eV on V)", "starting_structure": "a calculated one from the Alexandria database"}, "values": {"electron_mass_mₑ": 4.7, "electron_masses_by_direction_mₑ": {"along c": 2.2, "along b": 5.5, "normal to the bc plane": "over 50"}, "electron_density_of_states_mass_mₑ": 7.6, "effective_density_of_conduction_states_at_300_K_per_cm3": 5.2e+20, "conduction_bottom_at": "Γ", "distance_to_the_next_conduction_band_of_its_spin_eV": 0.33, "hole_mass_mₑ": 7.2, "hole_masses_by_direction_mₑ": {"along c": 2.6, "along b": 43, "normal to the bc plane": "over 50"}, "hole_density_of_states_mass_mₑ": 15, "effective_density_of_valence_states_at_300_K_per_cm3": 1.4e+21, "valence_top_at": "zone-boundary point k = (0, 0, 0.5)", "distance_to_the_next_valence_band_of_its_spin_eV": 0.01}, "ground_state": {"method": "r²SCAN+U", "program": "dft", "energy_above_hull_meV_per_atom": 60, "magnetic_order": "antiferromagnetic"}, "notes_on_the_results": {"notes": ["Electrons, whose edge lies at Γ: 2.23 mₑ along c, 5.53 along b and 370 normal to the bc plane, with a harmonic mean of 4.75. Their density-of-states mass, with all bands and valleys, is 7.56 mₑ. At the edge's own wavevector, the next band of its spin lies 0.41 eV higher. Among the states within 0.1 eV of the edge, that vertical distance falls to about 0.33 eV.", "Holes, whose edge lies at the zone-boundary point k = (0, 0, 0.5): 2.59 mₑ along c, 42.9 along b and 240 normal to the bc plane, with a harmonic mean of 7.25. Their density-of-states mass, with all bands and valleys, is 14.6 mₑ. At the edge's own wavevector, the next band of its spin lies 0.10 eV lower. Among the states within 0.1 eV of the edge, that vertical distance falls to about 0.01 eV."], "on_the_method": {"known_error": "We have no test on magnets or on bands as narrow as its electrons' and holes', whose masses depend strongly on the functional and the U, and whose real carriers often hop as small polarons."}}, "run_times": {"this_property": ["r²SCAN+U single point with band energies, 4 runs (11 atoms, 288 k-points, spin-polarised): from 20 s (bands at 97 k-points) to 37 s (bands at 320 k-points) on 16 vCPUs (AMD EPYC), summing to 2.1 min.", "BoltzTraP2, band interpolation and Boltzmann transport (11 atoms, 10 bands, 360 irreducible k-points): 7 s on 4 vCPUs (AMD EPYC).", "Together these used 35 vCPU-minutes."]}}